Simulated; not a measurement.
{"formula": "AgZnAl2", "space_group": "R-3m", "property": "surface energy and work function", "of": {"face": "(1 0 -1 4)", "termination": "AgZnAl2, with AgZnAl2 at 2.36 Å beneath it as cut"}, "method": {"name": "r²SCAN on a slab", "program": "dft", "known_error": "In our r²SCAN tests, work functions were 0.2 eV too low on average and up to 0.7 (37 faces of 16 crystals), and five elements' mean surface energies within 21% of measurement; compounds' are untested."}, "notes": ["The surface stress is rough: in our test on one face of a metal, it went from 0.8 to 1.9 N/m with the mesh and the thickness.", "The slab is bare and stoichiometric. A learned potential (PET-OMat) chose its cut and starting positions, from which r²SCAN relaxed it. A reconstruction may have been missed, and no other thickness was tried."], "values": {"surface_energy_J_per_m2": 0.64, "work_function_eV": 4.27, "tensile_surface_stress_averaged_over_directions_N_per_m": 2.9, "outer_atoms_move_out_from_slab_middle_A": {"Al": 0.0, "Zn": -0.02, "Ag": 0.13}}, "structure": {"cell": {"a": 2.933, "c": 25.709}, "sites": [["Ag", "3a", 0, 0, 0], ["Zn", "3b", 0, 0, 0.5], ["Al", "6c", 0, 0, 0.2482]], "relaxed_in": "r²SCAN", "starting_structure": "a calculated one from the Alexandria database", "slab": {"atoms": 28, "thickness_A": 16.5, "surface_cell": {"a": 2.93, "b": 9.21, "gamma": 90.0}}}, "ground_state": {"method": "r²SCAN", "program": "dft", "energy_above_hull_meV_per_atom": 28, "magnetic_order": "none"}, "notes_on_the_results": {"notes": ["The cut breaks 14.8 Al–Al (2.93 Å), 7.4 Ag–Ag (2.93 Å), 7.4 Ag–Al (2.77 Å), 7.4 Zn–Al (2.70 Å) and 7.4 Zn–Zn (2.93 Å) bonds per nm², for the two new faces together."]}, "run_times": {"this_property": ["The learned potential PET-OMat, first guess at the structure, which DFT may not use (4 atoms): 12 s on 4 vCPUs (AMD EPYC).", "The learned potential PET-OMat, screening and relaxations of candidate slabs, 3 runs (at most 112 atoms): from 19 s (1 face) to 2.2 min (13 faces) on 16 vCPUs, summing to 3.0 min.", "r²SCAN relaxation in a fixed cell (28 atoms, 52 k-points, cell with vacuum, 5 steps): 4 s on one H100 GPU.", "r²SCAN relaxation in a fixed cell, 2 runs (8 atoms, 169 k-points, cell with vacuum): 20 s (4 steps) and 42 s (5 steps) on 4 vCPUs (Intel Xeon).", "r²SCAN relaxation in a fixed cell, 2 runs (cell with vacuum): 32 s (24 atoms, 65 k-points, 4 steps) and 50 s (48 atoms, 35 k-points, 5 steps) on 16 vCPUs (AMD EPYC).", "r²SCAN single point (28 atoms, 114 k-points, cell with vacuum): 3 s on one H100 GPU.", "r²SCAN single point, 5 runs: from 19 s (8 atoms, 361 k-points, cell with vacuum) to 2.1 min (4 atoms, 3,458 k-points) on 4 vCPUs (Intel Xeon), summing to 4.3 min.", "r²SCAN single point, 3 runs: from 25 s (8 atoms, 1,820 k-points) to 2.0 min (24 atoms, 133 k-points, cell with vacuum) on 16 vCPUs, summing to 3.8 min.", "Together these used 2.6 vCPU-hours and 7 s of an H100.", "These runs were for 5 cuts of its faces together."]}}